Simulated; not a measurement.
{"formula": "HfZn2Ga2", "space_group": "Cmcm", "property": "relaxed structure and formation energy", "method": {"name": "r²SCAN", "program": "dft", "known_error": "On alloys and other crystals with few anions or none in our tests, it missed measured formation enthalpies by 0.05 eV per atom and volumes by 1.5% on average. Its competing phases and elements may have used any of our builds. Put on one zero, their energies agreed within 0.13 meV per atom in nine of ten, but about one magnetic run in fifty ended in another state."}, "notes": ["A learned potential took the relaxation's first steps, and DFT finished it. No distortion of lower symmetry was looked for, except any that an order of spins or orbitals brings, so the crystal may be unstable against one.", "The values with spin–orbit coupling rest on a further run, with no atom moved. All the others leave it out.", "The hull is built from a list of measured and predicted phases of these elements, in the same method. Most of those were relaxed by a learned potential and then loosely by DFT, which in a few left the potential's cell as it was.", "In our tests the cohesive energies of 22 transition metals missed by 0.4 eV per atom on average, and a compound carries its elements' errors in proportion.", "The states at the Fermi level are averaged over about 0.1 eV.", "A label such as Zn1 counts that element's sites, in the structure's order.", "The formation energy is relative to hcp Hf, hcp Zn and α-Ga.", "Our list of phases has no other structure of this formula, so none was compared."], "structure": {"cell": {"a": 3.895, "b": 21.212, "c": 3.88}, "sites": [["Hf", "4c", 0, 0.1447, 0.25], ["Zn", "4c", 0, 0.5446, 0.25], ["Zn", "4c", 0, 0.9595, 0.25], ["Ga", "4c", 0, 0.3646, 0.25], ["Ga", "4c", 0, 0.7497, 0.25]], "relaxed_in": "r²SCAN", "before_relaxation": {"source": "a calculated one from the Alexandria database", "space_group": "Cmcm", "cell": {"a": 3.933, "b": 21.485, "c": 3.915}, "sites": [["Hf", "4c", 0, 0.1456, 0.25], ["Zn", "4c", 0, 0.5455, 0.25], ["Zn", "4c", 0, 0.9584, 0.25], ["Ga", "4c", 0, 0.362, 0.25], ["Ga", "4c", 0, 0.7492, 0.25]]}}, "values": {"formation_energy_eV_per_atom": -0.3, "energy_above_hull_meV_per_atom": 38, "cohesive_energy_eV_per_atom": 3.3, "band_gap_eV": 0.0, "states_at_fermi_level_per_eV_per_atom": 0.28, "unenhanced_sommerfeld_coefficient_mJ_per_K2_per_mol_of_atoms": 0.66, "density_g_per_cm3": 9.3, "volume_Å3_per_atom": 16.03, "magnetic_order": "none", "formation_energy_with_spin_orbit_eV_per_atom": -0.299, "band_gap_with_spin_orbit_eV": 0.0, "states_at_fermi_level_with_spin_orbit_per_eV_per_atom": 0.28, "dimensions_of_bonding": 3, "is_polar": false, "nearest_neighbours_Å": {"Zn–Zn": 2.59, "Zn–Ga": 2.73, "Ga–Ga": 2.75, "Hf–Ga": 2.76}, "neighbours": {"Hf": "8 Ga (4 at 2.76 and 4 at 2.96 Å) and 4 Zn (2 at 2.88 and 2 at 2.94 Å) [cuboctahedron]", "Zn1": "8 Zn (2 at 2.65, 2 at 2.71 and 4 at 2.75 Å), 2 Ga at 2.73 Å and 2 Hf at 2.88 Å [cuboctahedron]", "Zn2": "8 Zn (2 at 2.59, 2 at 2.65 and 4 at 2.75 Å), 2 Ga at 2.80 Å and 2 Hf at 2.94 Å [cuboctahedron]", "Ga1": "4 Zn (2 at 2.73 and 2 at 2.80 Å), 4 Hf at 2.76 Å and 4 Ga (2 at 3.10 and 2 at 3.12 Å) [cuboctahedron]", "Ga2": "8 Ga (4 at 2.75, 2 at 3.10 and 2 at 3.12 Å) and 4 Hf at 2.96 Å [cuboctahedron]"}, "shortest_distances_of_other_pairs_Å": {"Hf–Hf": 3.88}, "lowest_mixture_of_other_formulas": [{"formula": "HfZnGa2", "space_group": "P4/mmm", "share_of_atoms": 0.8, "formation_energy_eV_per_atom": -0.422, "structure_is_by_analogy": true}, {"formula": "Zn", "share_of_atoms": 0.2}], "energy_above_that_mixture_meV_per_atom": 38}, "notes_on_the_results": {"notes": ["No lower state came from starting with parallel or opposed spins."]}, "run_times": {"relaxation_and_ground_state": ["The learned potential PET-MAD, first guess at the structure, which DFT may not use (10 atoms): 16 s on 4 vCPUs (AMD EPYC).", "r²SCAN single point, 10 runs (10 atoms): from 11 s (200 k-points, light settings) to 35 s (243 k-points, spin-polarised, light settings) on 4 vCPUs (AMD EPYC), summing to 3.3 min.", "r²SCAN single point, 4 runs (20 atoms, spin-polarised, light settings): from 13 s (98 k-points) to 19 s (135 k-points) on 16 vCPUs (AMD EPYC), summing to 66 s.", "r²SCAN relaxation, 2 runs (10 atoms): 10 s (240 k-points, 5 steps) and 18 s (640 k-points, 4 steps) on 16 vCPUs (AMD EPYC).", "r²SCAN single point with band energies (10 atoms, 280 k-points, bands at 270 k-points): 15 s on 16 vCPUs (AMD EPYC).", "r²SCAN single point with density of states (10 atoms, 140 k-points, 1,120-point k-mesh for the density of states): 12 s on 16 vCPUs (AMD EPYC).", "r²SCAN+SOC single point with density of states (10 atoms, 140 k-points, 1,120-point k-mesh for the density of states): 33 s on 16 vCPUs (AMD EPYC).", "Together these used 55 vCPU-minutes."]}}